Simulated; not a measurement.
{"series": "Ti in place of the oxide's cation, in a stack of orthorhombic Hf₀.₅Zr₀.₅O₂ between TiN(111) electrodes with 5.6 more O per nm², by its depth", "what_changes": "its depth", "about": "These values are gathered from the members' own records, and the series may have further members that aren't given here. A pair of members is compared in the methods that have both. The methods disagree on it if two put it in opposite orders, each by more than any stated margin, and it's otherwise too close to tell if one is within that margin. Signs are counted likewise. A percentage is null where the mean size is within the margin. Agreement between methods doesn't show that they're right.", "quantities": [{"quantity": "the formation energy at the electrode's Fermi level, with atoms from their elements, in eV", "methods_and_checks": ["Plane-wave PAW DFT, with waves that fade out about a cutoff of 510 eV and end at 561, a shifted 2×2×1 k-mesh and 0.2 eV of Gaussian smearing, extrapolated to none. The meta-GGA r²SCAN relaxed all the atoms, and so did the screened hybrid HSE06 for a defect that was put over 3.5 Å into the oxide. The other values, with the meta-GGA LAK's and the GGA PBEsol's, are single points on r²SCAN's structures. Each functional's last run had a search for lower electronic states, and a free spin unless a note says otherwise. A hybrid gives the oxide the widest gap of these, and is the least suited to the metal. Against 10 measured barriers for electrons, in stacks with stoichiometric interfaces, HSE06 was 1.34 eV off on average (42% of their size), mostly too low. That failed our check, as it did no better between like cases than predicting no change. Against 8 measured barriers for electrons, in stacks with oxidised interfaces, HSE06 was 0.80 eV off on average (25% of their size), mostly too low. That failed our check, as it did no better between like cases than predicting no change. A defect's shift of the barrier had the measured sign in 9 of 9 cases in HSE06, as a median over sites, though 7 of those medians were under 0.1 eV. No formation energy or size of a shift was checked. The cell is neutral, so any charge on the defect comes from the electrodes, whose Fermi level sets it. Every value is for this cell's 6.3 × 10¹³ defects per cm², with no correction to a lone defect. Inside the oxide that density favours smaller charges, lowers a positive defect's levels and raises a negative one's. No value has vibrations or temperature. The oxide's first layer at interface 1 is polarised the other way, which makes a head-to-head wall about 5 Å in, with an extra O atom. The Zr atoms at the head-to-head wall can trap electrons, which then count in the charge state of a defect beside them."], "members": [{"member": "3.0 Å from the electrode's outer plane at interface 1, in the orthorhombic Hf₀.₅Zr₀.₅O₂, where Hf163 had seven O", "note": "In LAK, r²SCAN and PBEsol the oxide's inner atoms hold a little charge at the Fermi level, in the tails of the electrode's states or in states of their own. The clean oxide has filled states of its own in its gap, 1.1 eV under the Fermi level in r²SCAN. With a free spin HSE06 makes a false magnet of this electrode (0.19 μB on its average atom), which its values here include. In HSE06 the spins of far atoms differ from the clean stack's, which adds noise to that energy.", "HSE06": -0.11, "LAK": -0.08, "r²SCAN": 0.15, "PBEsol": 0.5}, {"member": "7.7 Å from the electrode's outer plane at interface 1, in the orthorhombic Hf₀.₅Zr₀.₅O₂, where Hf234 had seven O", "note": "Its charge state is −1 in HSE06. In LAK and r²SCAN the oxide's inner atoms hold a little charge at the Fermi level, in the tails of the electrode's states or in states of their own. The clean oxide has filled states of its own in its gap, 1.1 eV under the Fermi level in r²SCAN. With a free spin HSE06 makes a false magnet of this electrode (0.19 μB on its average atom), which its values here include. In HSE06 the spins of far atoms differ from the clean stack's, which adds noise to that energy.", "HSE06": 0.4, "LAK": 0.69, "r²SCAN": 0.92}, {"member": "3.0 Å from the electrode's outer plane at interface 2, where Zr342 had six O", "note": "In LAK, r²SCAN and PBEsol the oxide's inner atoms hold a little charge at the Fermi level, in the tails of the electrode's states or in states of their own. The clean oxide has filled states of its own in its gap, 1.1 eV under the Fermi level in r²SCAN.", "LAK": 0.65, "r²SCAN": 0.87, "PBEsol": 1.2}], "agreement": {"margin": 0.05, "all methods": {"on_each_member's_sign": {"agree": 2, "disagree": 1}, "on_each_pair's_order": {"agree": 2, "disagree": 0, "too_close_to_tell": 1}}, "r²SCAN against LAK": {"on_each_member's_sign": {"agree": 2, "disagree": 1}, "on_each_pair's_order": {"agree": 2, "disagree": 0, "too_close_to_tell": 1}, "mean_difference": 0.227, "mean_absolute_difference_as_percent_of_the_mean_size": 47.9, "mean_absolute_difference_in_changes_between_members_as_percent_of_their_mean_size": 1.3}, "HSE06 against LAK": {"on_each_member's_sign": {"agree": 2, "disagree": 0}, "on_each_pair's_order": {"agree": 1, "disagree": 0}, "mean_difference": -0.16, "mean_absolute_difference_as_percent_of_the_mean_size": 41.6, "mean_absolute_difference_in_changes_between_members_as_percent_of_their_mean_size": 33.8}, "PBEsol against LAK": {"on_each_member's_sign": {"agree": 1, "disagree": 1}, "on_each_pair's_order": {"agree": 1, "disagree": 0}, "mean_difference": 0.565, "mean_absolute_difference_as_percent_of_the_mean_size": 154.8, "mean_absolute_difference_in_changes_between_members_as_percent_of_their_mean_size": 4.1}}}, {"quantity": "the shift of the electron barrier at the nearer interface, in eV", "methods_and_checks": ["Plane-wave PAW DFT, with waves that fade out about a cutoff of 510 eV and end at 561, a shifted 2×2×1 k-mesh and 0.2 eV of Gaussian smearing, extrapolated to none. The meta-GGA r²SCAN relaxed all the atoms, and so did the screened hybrid HSE06 for a defect that was put over 3.5 Å into the oxide. The other values, with the meta-GGA LAK's and the GGA PBEsol's, are single points on r²SCAN's structures. Each functional's last run had a search for lower electronic states, and a free spin unless a note says otherwise. A hybrid gives the oxide the widest gap of these, and is the least suited to the metal. Against 10 measured barriers for electrons, in stacks with stoichiometric interfaces, HSE06 was 1.34 eV off on average (42% of their size), mostly too low. That failed our check, as it did no better between like cases than predicting no change. Against 8 measured barriers for electrons, in stacks with oxidised interfaces, HSE06 was 0.80 eV off on average (25% of their size), mostly too low. That failed our check, as it did no better between like cases than predicting no change. A defect's shift of the barrier had the measured sign in 9 of 9 cases in HSE06, as a median over sites, though 7 of those medians were under 0.1 eV. No formation energy or size of a shift was checked. The cell is neutral, so any charge on the defect comes from the electrodes, whose Fermi level sets it. Every value is for this cell's 6.3 × 10¹³ defects per cm², with no correction to a lone defect. Inside the oxide that density favours smaller charges, lowers a positive defect's levels and raises a negative one's. No value has vibrations or temperature. The oxide's first layer at interface 1 is polarised the other way, which makes a head-to-head wall about 5 Å in, with an extra O atom. The Zr atoms at the head-to-head wall can trap electrons, which then count in the charge state of a defect beside them."], "members": [{"member": "3.0 Å from the electrode's outer plane at interface 1, in the orthorhombic Hf₀.₅Zr₀.₅O₂, where Hf163 had seven O", "note": "In LAK, r²SCAN and PBEsol the oxide's inner atoms hold a little charge at the Fermi level, in the tails of the electrode's states or in states of their own. The clean oxide has filled states of its own in its gap, 1.1 eV under the Fermi level in r²SCAN. With a free spin HSE06 makes a false magnet of this electrode (0.19 μB on its average atom), which its values here include. In HSE06 the spins of far atoms differ from the clean stack's, which adds noise to that energy.", "HSE06": 0.15, "LAK": 0.1, "r²SCAN": 0.11, "PBEsol": 0.07}, {"member": "3.0 Å from the electrode's outer plane at interface 2, where Zr342 had six O", "note": "In LAK, r²SCAN and PBEsol the oxide's inner atoms hold a little charge at the Fermi level, in the tails of the electrode's states or in states of their own. The clean oxide has filled states of its own in its gap, 1.1 eV under the Fermi level in r²SCAN.", "LAK": 0.11, "r²SCAN": 0.11, "PBEsol": 0.04}], "agreement": {"margin": 0.02, "all methods": {"on_each_member's_sign": {"agree": 2, "disagree": 0}, "on_each_pair's_order": {"agree": 0, "disagree": 0, "too_close_to_tell": 1}}, "r²SCAN against LAK": {"on_each_member's_sign": {"agree": 2, "disagree": 0}, "on_each_pair's_order": {"agree": 0, "disagree": 0, "too_close_to_tell": 1}, "mean_difference": 0.005, "mean_absolute_difference_as_percent_of_the_mean_size": 4.8, "mean_absolute_difference_in_changes_between_members_as_percent_of_their_mean_size": null}, "PBEsol against LAK": {"on_each_member's_sign": {"agree": 2, "disagree": 0}, "on_each_pair's_order": {"agree": 0, "disagree": 0, "too_close_to_tell": 1}, "mean_difference": -0.05, "mean_absolute_difference_as_percent_of_the_mean_size": 47.6, "mean_absolute_difference_in_changes_between_members_as_percent_of_their_mean_size": null}}}]}